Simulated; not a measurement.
{"formula": "RbBiF6", "space_group": "R-3", "property": "elastic stiffness", "method": {"name": "r²SCAN, from the stresses under strains of about 1% with the atoms relaxed, at 0 K", "program": "dft", "known_error": "In our tests of r²SCAN on semiconductors and insulators without moments, the bulk modulus was typically 6% from the measured one (167 crystals), and the shear modulus 4%, mostly too high (57)."}, "notes": ["The constants are the independent ones, in Voigt's notation, with x along a and y in the plane of a and b.", "The first three moduli are a polycrystal's, as Hill's means of Reuss's and Voigt's bounds, and they give the sound speeds and the Debye temperature. The hydrostatic bulk modulus is a single crystal's, in the limit of zero pressure. The minimum conductivity is Cahill's estimate of what vibrations alone would carry in the same solid fully disordered, at high temperature, and isn't the crystal's.", "An elastically stable crystal can still have unstable vibrations.", "The values leave out spin–orbit coupling.", "The remaining notes are on the crystal's structure and ground state.", "The gap of a halide in r²SCAN is typically 25 to 35% too narrow, by our tests."], "values": {"bulk_modulus_GPa": 17.2, "shear_modulus_GPa": 9.9, "young_modulus_GPa": 25.0, "poisson_ratio": 0.26, "elastically_stable": true, "elastic_constants_GPa": {"C11": 38.5, "C12": 11.4, "C13": 4.9, "C33": 36.1, "C44": 5.6, "C14": -0.8, "C15": -0.2}, "density_g_per_cm3": 5.07, "hydrostatic_bulk_modulus_GPa": 17.1, "bulk_modulus_bounds_GPa": [17.1, 17.3], "shear_modulus_bounds_GPa": [8.8, 11.1], "universal_anisotropy_index": 1.3, "bulk_over_shear_modulus": 1.73, "young_moduli_along_x_y_z_GPa": [34.6, 34.6, 35.1], "linear_compressibilities_along_x_y_z_per_TPa": [17.8, 17.8, 22.9], "longitudinal_sound_speed_km_per_s": 2.45, "transverse_sound_speed_km_per_s": 1.4, "mean_sound_speed_km_per_s": 1.56, "debye_temperature_K": 181, "minimum_lattice_thermal_conductivity_W_per_m_K": 0.45}, "structure": {"cell": {"a": 7.713, "c": 7.796}, "sites": [["Rb", "3a", 0, 0, 0], ["Bi", "3b", 0, 0, 0.5], ["F", "18f", 0.0551, 0.2301, 0.6543]], "relaxed_in": "r²SCAN", "starting_structure": "a calculated one from the Materials Project"}, "ground_state": {"method": "r²SCAN", "program": "dft", "energy_above_hull_meV_per_atom": 0, "magnetic_order": "none"}, "run_times": {"this_property": ["r²SCAN relaxation in a fixed cell for the elastic constants, 4 runs (8 atoms, 160 k-points): from 9 s (3 steps) to 14 s (4 steps) on 16 vCPUs (AMD EPYC), summing to 43 s.", "r²SCAN relaxation in a fixed cell for the elastic constants (8 atoms, 160 k-points, 2 steps): 12 s on 4 vCPUs (AMD EPYC).", "Together these used 12 vCPU-minutes."]}}